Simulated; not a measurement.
{"formula": "Y2NiAuGa4", "space_group": "Amm2", "property": "optical response and colour of a metal", "method": {"name": "r²SCAN", "program": "dft", "known_error": "In our tests on 21 metals, its reflectance near 633 nm missed the measured one by 4 percentage points in the median, but by 19 to 28 in copper, TiN and AuAl₂, and in an earlier test by 38 in VN."}, "notes": ["The spectrum is that of independent particles, without local fields or spin–orbit coupling. The free electrons' damping isn't calculated, but taken as 0.1 eV. The transitions between bands are smeared by 0.1 eV, and their lifetimes, which would smooth peaks and dips, are left out.", "A reflectance is a flat surface's at normal incidence, and the colour is that of its mirror reflection in daylight. They and ε are means over polarisations. The film is free-standing and has that mean ε, and the sunlight is AM1.5G. The sphere is far smaller than the wavelength, and a value for a range is a mean over photon energy.", "The lowest plasmon is taken as the first energy at which ε₁ rises through zero with an ε₂ under 2, or under 5 if that zero is sharp. The strongest peak of energy loss can lie far higher. Over 8 eV ε₁ often grazes zero, so the plasmon can be many eV wide, and another zero could have counted. Its energy hasn't been tested against measurement."], "values": {"unscreened_plasma_energy_of_free_electrons_eV": 3.51, "least_unscreened_plasma_energy_over_polarisations_eV": 2.8, "polarisation_of_plasmon_and_onset": "along b", "lowest_plasmon_eV": 14.07, "interband_onset_eV": null, "reflectance_percent": {"450 nm": 52, "550 nm": 53, "633 nm": 54, "650 nm": 55}, "permittivity_at_633_nm": {"ε1": 2.2, "ε2": 23}, "interband_ε2": {"0.5 eV": 27, "0.75 eV": 27, "1 eV": 21, "1.25 eV": 36, "1.5 eV": 32, "2 eV": 22, "3 eV": 16, "5 eV": 9.5}, "colour_CIELAB": {"L*": 78, "a*": 0, "b*": 2, "C*": 2}, "sunlight_absorbed_by_an_opaque_piece_percent": 45, "daylight_through_a_10_nm_film_percent": 21, "width_of_hyperbolic_range_eV": 0.0, "absorption_of_a_small_sphere_in_water_um2_per_um3": {"400 to 700 nm": 13, "700 to 1350 nm": 4.2}, "mean_interband_ε2_from_800_to_2500_nm": 28}, "structure": {"cell": {"a": 6.584, "b": 4.337, "c": 10.095}, "sites": [["Y", "2a", 0, 0, 0], ["Y", "2b", 0.5, 0, 0.1684], ["Ni", "2a", 0, 0, 0.2859], ["Au", "2b", 0.5, 0, 0.8786], ["Ga", "4c", 0.1879, 0, 0.7103], ["Ga", "4c", 0.2912, 0, 0.4501]], "relaxed_in": "r²SCAN", "starting_structure": "a calculated one from the Open Quantum Materials Database"}, "ground_state": {"method": "r²SCAN", "program": "dft", "energy_above_hull_meV_per_atom": 49, "magnetic_order": "none"}, "notes_on_the_results": {"notes": ["The free electrons' plasma energy is 3.51 eV (2.8 along a, 4.0 along b and 3.7 along c). The plasmon is given for light polarised along b, where the crystal conducts best. That polarisation's ε₁ first rises through zero at 0.90 eV, but with an ε₂ of 22 that is too damped to count as a plasmon. The lowest zero that is sharp, or has little loss, is the plasmon at 14.07 eV.", "Up to 8 eV, the mean ε₂ of the transitions between bands has a local peak of 37 at 1.3 eV. For light polarised along b, the ε₂ of the transitions between bands is already over 1 at 0.3 eV, the lowest energy that is looked at, so no onset is given. A clear window, in which it stays under 1 just above the plasmon, is looked for only where the plasmon lies under 5 eV.", "At 633 nm, by axis, ε is −3.5 + 24i along a, 8.7 + 18i along b and 1.5 + 26i along c. Depending on the polarisation, it reflects 59% along a, 47% along b and 57% along c, a contrast of 12 points.", "The absorption of a small sphere of it in water has no strong, clear peak between 0.5 and 5 eV, but rises to 59 μm² per μm³ by 5 eV. The sphere's plasmon needs ε₁ near −3.5 and a small ε₂.", "From 1.81 eV to 4.19 eV, ε₁ is negative for one polarisation and positive for another, and that is the widest of several such stretches. But to count as hyperbolic it has to be larger in size than ε₂ in both, and no such range is 0.05 eV wide. Within that stretch it comes nearest at 3.68 eV, where ε is −3.8 + 14i along a, 3.8 + 14i along b and −4.7 + 12i along c."]}, "run_times": {"this_property": ["r²SCAN single point with independent-particle optics (8 atoms, 480 k-points, 240-point k-mesh for the optics, 114 bands, k·p interpolation between the k-points): 93 s on 4 vCPUs (AMD EPYC)."]}}